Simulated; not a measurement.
{"formula": "USbSe", "space_group": "P4/nmm", "property": "phonon-limited electrical resistivity", "method": {"name": "An attempt at harmonic phonons and their coupling to each spin's electrons by linear response in PBEsol, without spin–orbit coupling, and then at the Boltzmann equation with the spins held as they came out, whose result our own script scales to the converged plasma energies", "program": "dft"}, "notes": ["Magnons and disorder of the spins are left out. They add to the resistivity and mix the two spins' currents, the more so the nearer the ordering temperature is, which isn't calculated here. PBEsol treats the f electrons of U as ordinary band electrons, which is wrong where they are nearly localised. Spin–orbit coupling, which mixes the spins, is left out too, and may matter with U.", "The second relaxation and the linear response have no dispersion forces.", "These numbers are for spins that are held in order, which can itself make directions differ. If the real crystal orders only below 300 K, or not at all, then at 300 K its current isn't polarised, and any disordered moments may scatter more than the phonons do.", "It's in PBEsol since we don't run r²SCAN's linear response on magnets.", "The remaining notes are on the crystal's structure and ground state.", "A partly filled 5f shell has several states in r²SCAN, and a calculation can end in one that is up to 0.1 eV per atom above the lowest, with another gap and another ranking of the magnetic orders. In our tests, r²SCAN's volumes for metals with moments on uranium ran from 4% too small to 7% too large.", "DFT can miss strong correlation in the 5f bands of uranium, so the real states at the Fermi level may be quite different.", "r²SCAN+rVV10 can give a metal moments that are too large, or that the real one lacks, and can choose the wrong order."], "caution": "Some of these results are doubtful; see the notes after them.", "structure": {"origin_choice": 2, "cell": {"a": 4.19, "c": 8.856}, "sites": [["U", "2c", 0.25, 0.25, 0.2904], ["Sb", "2a", 0.75, 0.25, 0], ["Se", "2c", 0.25, 0.25, 0.6292]], "relaxed_in": "r²SCAN+rVV10", "starting_structure": "a calculated one from the Materials Project"}, "values": {"resistivity_300K_microohm_cm": null}, "ground_state": {"method": "r²SCAN+rVV10", "program": "dft", "energy_above_hull_meV_per_atom": 0, "magnetic_order": "ferromagnetic", "kind_of_order_is_decided_in_this_method": false}, "notes_on_the_results": {"notes": ["No value is given. Its Fermi surface has features that are too fine for the mesh. There were 3 runs, in which the phonons' mesh, the k-points and the Fermi surface's mesh stood for supercells of the following widths. At 12, 35 and 116 Å, the Fermi surface wasn't well resolved. At 12, 35 and 162 Å, the same happened. At 12, 35 and 232 Å, the run lacked the memory.", "The run's numbers follow all the same. They may be far off.", "The DFT code relaxed the crystal again in PBEsol, starting from the ground state's magnetic order, where its volume is 8.8% smaller and its cell's proportions change by 3%. The moments within its atoms' spheres are 13% below the ground state's, and its net moment is 2.63 μB per formula unit, against the ground state's 2.80. Linear response gave its harmonic phonons and their coupling to each spin's electrons, on a mesh that stands for a supercell 12 Å wide.", "With the spins held as they came out, the Boltzmann equation gives a perfect crystal 17.3 μΩ cm from phonons at 300 K, as the inverse of its mean conductivity. It is 11.8 in the plane of a and b, and 267 along c. The mean free path, weighted by the current, is 17.6 nm.", "Carriers, in PBEsol: those of the majority spin have a plasma energy of 0.92 eV and 2.78 states per eV per atom, with λ = 0.28 and λ_tr = 0.30. Those of the minority have a plasma energy of 3.49 eV and 0.17 states per eV per atom, with λ = 0.19 and λ_tr = 0.20. λ_tr counts each collision by how much it turns the current.", "By Ziman's formula, each spin's conductivity goes as its plasma energy squared over λ_tr. If only phonons scatter, and no collision flips a spin, the current's spin polarisation is then −91% in the mean over directions, and runs from −92% to −38% with the direction.", "By Drude's formula, the resistivity is scaled from the plasma energies on the Fermi surface's mesh to the converged ones. On half as many points along each axis of that mesh, it differs by up to 10%. For any spin that carries much of the current, the full mesh's density of states is within 3% of the converged one. These numbers are from the run at 12, 35 and 162 Å. At q = (0, 0, 0.5), q = (0.5, 0, 0.5) and q = (0.5, 0.5, 0.5) in the reciprocal axes of the cell that is given, where a distortion would double the primitive cell, the phonons are merely interpolated, so an instability there could be missed.", "The remaining notes are on the crystal's structure and ground state.", "The ground state's moments on uranium are the spins alone, without the orbital moments that spin–orbit coupling brings. The real moments on uranium, and their order, may be quite different, and in many such metals they vanish.", "The magnetic order is undecided, since the lowest states are too close to rank with confidence."], "on_the_method": {"known_error": "It leaves out magnons and disorder of the spins, and in our tests it gave 0.24 to 0.79 times the measured resistivities of seven magnets that are ordered at 300 K, and Fe's current a polarisation of 21%, against 77% measured in a film (arXiv:2412.20531), but no crystal in those tests has f electrons among its bands. Those runs had passed the checks that this one failed."}}, "run_times": {"this_property": ["PBEsol single point, 2 runs (6 atoms, spin-polarised): 7 s (64 k-points) and 16 s (576 k-points) on 4 vCPUs (AMD EPYC).", "PBEsol relaxation (6 atoms, 294 k-points, spin-polarised, 6 steps): 78 s on 4 vCPUs (AMD EPYC).", "PBEsol DFPT electron–phonon coupling with its ground state and Boltzmann resistivity, 2 runs (6 atoms, 216 k-points, 8-point q-mesh, spin-polarised): 18 min (8,000-point fine k- and q-mesh) and 88 min (21,952-point fine k- and q-mesh) on 60 vCPUs (Intel Xeon).", "PBEsol DFPT electron–phonon coupling with its ground state and Boltzmann resistivity, out of memory (6 atoms, 216 k-points, 8-point q-mesh, spin-polarised): 10 min on 60 vCPUs (AMD EPYC).", "Together these used 117 vCPU-hours."]}}